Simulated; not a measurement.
{"formula": "C14H6Br2O2", "space_group": "P-1", "property": "Bader charges", "method": {"name": "r²SCAN+rVV10, with Bader's analysis of the density", "program": "our DFT code", "known_error": "In our tests on over 100 crystals, our DFT code's and VASP's mean charges of an element differed by 0.01 e in the median, and by about 0.3 e at most, in perchlorates, where our DFT code's match a calculation with all the electrons."}, "notes": ["Sites are numbered by element in the order of the structure's list, and are given only where an element's atoms differ by 0.05 e or more.", "A Bader charge is not an oxidation state: in a salt it's usually smaller, and in an alloy it also counts how the atoms share the space.", "Our own script averages the atoms' charges, and gives any maximum of the density on a bond between two like atoms of a non-metal or metalloid to those atoms."], "caution": "The crystal's structure or ground state is in some doubt; see the notes after the results.", "values": {"mean_charges_e": {"C": 0.13, "H": 0.11, "O": -1.14, "Br": -0.07}, "charges_of_unlike_sites_e": {"C1": -0.11, "C2": 0.01, "C3": 0.0, "C4": -0.02, "C5": -0.03, "C6": 0.0, "C7": -0.02, "C8": 1.01, "C9": 0.02, "C10": -0.01, "C11": -0.03, "C12": -0.1, "C13": 1.01, "C14": 0.02}, "mean_basin_volumes_Å3": {"C": 9.7, "H": 5.6, "O": 17.3, "Br": 34.4}}, "structure": {"cell": {"a": 7.148, "b": 7.908, "c": 11.224, "alpha": 73.75, "beta": 76.39, "gamma": 64.57}, "sites": [["C", "2i", 0.1835, 0.2668, 0.2911], ["C", "2i", 0.1967, 0.3755, 0.3646], ["C", "2i", 0.2048, 0.0795, 0.339], ["C", "2i", 0.2261, 0.296, 0.489], ["C", "2i", 0.235, 0.9999, 0.4645], ["C", "2i", 0.2408, 0.1087, 0.5427], ["C", "2i", 0.2511, 0.1393, 0.7563], ["C", "2i", 0.2594, 0.7992, 0.5117], ["C", "2i", 0.2677, 0.0638, 0.8824], ["C", "2i", 0.2591, 0.0284, 0.6762], ["C", "2i", 0.2843, 0.8365, 0.7279], ["C", "2i", 0.2942, 0.8741, 0.9307], ["C", "2i", 0.2946, 0.7104, 0.6498], ["C", "2i", 0.3024, 0.7595, 0.855], ["H", "2i", 0.1852, 0.521, 0.3263], ["H", "2i", 0.1999, -0.0078, 0.2818], ["H", "2i", 0.2375, 0.3852, 0.5425], ["H", "2i", 0.2342, 0.2866, 0.7218], ["H", "2i", 0.2618, 0.1521, 0.9426], ["H", "2i", 0.3257, 0.6108, 0.8908], ["O", "2i", 0.2535, 0.7013, 0.4474], ["O", "2i", 0.3269, 0.5418, 0.6888], ["Br", "2i", 0.1364, 0.3773, 0.1224], ["Br", "2i", 0.3301, 0.7711, 0.1019]], "relaxed_in": "r²SCAN+rVV10", "starting_structure": "a measured one from the Crystallography Open Database"}, "ground_state": {"method": "r²SCAN+rVV10", "program": "our DFT code", "energy_above_hull_meV_per_atom": 282, "magnetic_order": "none"}, "notes_on_the_results": {"notes": ["The remaining notes are on the crystal's structure and ground state.", "In our tests on crystals of molecules, so narrow a gap in r²SCAN+rVV10 was typically 25 to 40% narrower than HSE06's, which may itself be too narrow."]}, "run_times": {"this_property": ["Our DFT code, r²SCAN+rVV10 single point with Bader charges (48 atoms, 90 k-points): 40 s on 16 vCPUs (AMD EPYC)."]}}